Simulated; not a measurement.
{"formula": "SrAgPuS3", "space_group": "Cmcm", "property": "orbital make-up of the electronic states", "method": {"name": "r²SCAN, with Löwdin's projections of the states", "program": "our DFT code", "known_error": "In our tests on 61 crystals, our DFT code and VASP agreed within 0.05 eV on a centre and 1 point on a share nine times in ten, but another choice of orbitals often changes a share by 10 to 60% of itself, and typically moves a centre by 0.1 eV, or by 0.3 for an early metal's d and 0.7 for a metal's p."}, "notes": ["Our DFT code projects the states on free atoms' orbitals, made orthogonal by Löwdin's method, and our own script averages over energy, so counts and shares are approximate.", "A shell's centre is the mean energy of the middle 80% of its filled states, over all its element's atoms, and its marks are the means around their 10% and 90% points. Its count includes its share of the bonds, so a formally empty shell has one too.", "Energies are from the valence-band top, and states are counted down to −12 eV, or −17 for Pu 6d and S 3p. A shell may have gaps between its marks, so its centre is a mean and needn't be a level. Weight in a distant band can pull a mark far out, and the centre too.", "In reality the 5f states of Pu are much changed by spin–orbit coupling and by correlation, which are left out, so their figures are only a rough guide.", "The shares of the highest filled and the lowest empty state are means over any states that are degenerate with them. Those within 0.3 eV can differ, since a flatter band nearby can outweigh that state.", "The rest of the states lies in shells that aren't named, such as most elements' outer s, or in no orbital, as between the atoms. Most metals' empty p shells aren't projected on, so their neighbours' counts and shares take in part of that weight.", "The empty d shell of Sr is projected on for the shares, and not for the counts.", "The d shells of Sr and Pu are wide enough to take in part of the neighbours' states, so their weight in the filled states can be too high.", "The remaining notes are on the crystal's structure and ground state.", "A partly filled 5f shell has several states in r²SCAN, and a calculation can end in one that is up to 0.1 eV per atom above the lowest, with another gap and another ranking of the magnetic orders.", "r²SCAN puts the filled 5f levels of plutonium too high and the empty ones too low, so the real gap may be much wider than r²SCAN's.", "r²SCAN can choose the wrong magnetic order, or give one to a crystal that really has none."], "caution": "The crystal's structure or ground state is in some doubt; see the notes after the results.", "values": {"filled_shells": {"Ag 4d": {"electrons_per_atom": 9.7, "centre_eV": -4.7, "lower_mark_eV": -5.6, "upper_mark_eV": -2.3}, "Pu 6d": {"electrons_per_atom": 2.1, "centre_eV": null, "lower_mark_eV": null, "upper_mark_eV": -2.0}, "Pu 5f": {"electrons_per_atom": 5.3, "centre_eV": -0.85, "lower_mark_eV": -2.2, "upper_mark_eV": -0.3}, "S 3p": {"electrons_per_atom": 4.9, "centre_eV": -3.11, "lower_mark_eV": -5.2, "upper_mark_eV": -1.6}}, "shares_within_0.3_eV_of_the_valence_band_top_percent": {"Pu 5f": 81, "S 3p": 14, "Ag 4d": 2, "Sr 4d": 1, "Pu 6d": 1, "the rest": 1}, "shares_within_0.3_eV_of_the_conduction_band_bottom_percent": {"Pu 5f": 90, "S 3p": 4, "Sr 4d": 2, "Pu 6d": 2, "the rest": 2}, "shares_of_the_highest_filled_state_percent": {"S 3p": 50, "Pu 5f": 44, "Ag 4d": 4, "the rest": 2}, "shares_of_the_lowest_empty_state_percent": {"Pu 5f": 98, "Sr 4d": 1, "the rest": 2}, "other_spins_edge_below_the_valence_band_top_eV": 1.12, "other_spins_edge_above_the_conduction_band_bottom_eV": 1.04, "top_and_bottom_have_opposite_spins": false}, "structure": {"cell": {"a": 4.128, "b": 13.278, "c": 10.469}, "sites": [["Ag", "4c", 0, 0.4759, 0.25], ["Sr", "4c", 0, 0.7509, 0.25], ["Pu", "4a", 0, 0, 0], ["S", "4c", 0, 0.0888, 0.25], ["S", "8f", 0, 0.3609, 0.0607]], "relaxed_in": "r²SCAN", "starting_structure": "a calculated one from the Alexandria database"}, "ground_state": {"method": "r²SCAN", "program": "our DFT code", "energy_above_hull_meV_per_atom": 20, "magnetic_order": "ferromagnetic", "kind_of_order_is_decided_in_this_method": false}, "notes_on_the_results": {"notes": ["Part of Pu 6d lies far down, among the s bands, which pull its lower mark down to −13.0 eV, and can pull its centre too, which comes out at −5.09 eV, so neither is given as a value.", "The remaining notes are on the crystal's structure and ground state.", "The ground state's moments on plutonium are the spins alone, without the orbital moments that spin–orbit coupling brings. The real moments on plutonium, and their order, may be quite different, or they may vanish.", "The magnetic order is undecided, since the lowest states are too close to rank with confidence.", "The gap depends on the order: in r²SCAN and on the same k-points, another state, with opposed spins and no net moment, has a gap that is 0.11 eV wider.", "The magnetic order is in doubt, since the runs that ranked the orders may have filled the orbitals differently."]}, "run_times": {"this_property": ["Our DFT code, r²SCAN single point with density of states, 2 runs (12 atoms, 192 k-points, 1,176-point k-mesh for the density of states, spin-polarised): 2.5 min each on 16 vCPUs (Intel Xeon).", "Of these, the runs added for the analysis of the shells (methods run: r²SCAN) used 40 vCPU-minutes.", "Of these, the runs added for the analysis of the band edges (methods run: r²SCAN) used 39 vCPU-minutes.", "A calculation may also rest on runs that weren't added for it."]}}